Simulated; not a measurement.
{"formula": "NbVCl6", "space_group": "P-31m", "property": "effective masses", "method": {"name": "r²SCAN+U+rVV10 without spin–orbit coupling or phonons, as the bare bands' conductivity masses, averaged over each edge's carriers at 300 K", "program": "The DFT code and BoltzTraP2 26.3.1"}, "notes": ["A carrier's mass is the harmonic mean over directions.", "The distance to the next band is the least at one k-point, among the states within 0.1 eV of the edge.", "A density-of-states mass is that of one band with both spins which would hold as many carriers.", "The moments are held in their order, which a real crystal may have lost at 300 K. Another order, even of nearly the same energy, can halve or double a heavy mass.", "These masses can depend strongly on the U, and with the same U two codes differed by a quarter in one of our tests. Real carriers in such a crystal may hop as small polarons, which are left out.", "The remaining notes are on the crystal's structure and ground state.", "r²SCAN+U+rVV10 can choose the wrong magnetic order, or give one to a crystal that really has none."], "caution": "Some of these results are doubtful; see the notes after them.", "structure": {"cell": {"a": 6.197, "c": 5.885}, "sites": [["Nb", "1a", 0, 0, 0], ["V", "1b", 0, 0, 0.5], ["Cl", "6k", 0.315, 0, 0.2435]], "relaxed_in": "r²SCAN+U+rVV10 (U = 1 eV on V)", "starting_structure": "a calculated one, made by putting other elements into a structure from the Materials Project or the Crystallography Open Database and relaxing it with the learned potential PET-OMat"}, "values": {"electron_mass_mₑ": 5.8, "electron_masses_by_direction_mₑ": {"in the ab plane": 5.7, "along c": 6.0}, "electron_density_of_states_mass_mₑ": 7.0, "effective_density_of_conduction_states_at_300_K_per_cm3": 4.6e+20, "conduction_bottom_at": "L", "distance_to_the_next_conduction_band_of_its_spin_eV": 0.0, "distance_to_the_conduction_bottom_of_the_other_spin_eV": 0.3, "hole_mass_mₑ": 1.5, "hole_masses_by_direction_mₑ": {"in the ab plane": 16, "along c": 0.54}, "hole_density_of_states_mass_mₑ": 4.3, "effective_density_of_valence_states_at_300_K_per_cm3": 2.2e+20, "valence_top_at": "H", "distance_to_the_next_valence_band_of_its_spin_eV": 2.48, "distance_to_the_valence_top_of_the_other_spin_eV": 0.45}, "ground_state": {"method": "r²SCAN+U+rVV10", "program": "dft", "energy_above_hull_meV_per_atom": 41, "magnetic_order": "ferrimagnetic", "kind_of_order_is_decided_in_this_method": false}, "notes_on_the_results": {"notes": ["The valence band comes within 0.02 eV of its top at L too.", "The gap of these bands, 0.41 eV, is well under HSE06's, 1.45, but HSE06 can overstate the gaps of such compounds, so either may be the nearer.", "The real crystal may be a metal, without these band edges.", "The remaining notes are on the crystal's structure and ground state.", "The magnetic order is undecided, since the lowest states are too close to rank with confidence.", "The crystal has moments on Nb, which has no U, and in our tests on such compounds the gap in r²SCAN+U+rVV10 was typically a third of HSE06's."], "on_the_method": {"known_error": "We have no test on magnets or on bands as narrow as its electrons', whose masses depend strongly on the functional and the U, and whose real carriers often hop as small polarons."}}, "run_times": {"this_property": ["r²SCAN+U+rVV10 single point with band energies, 5 runs (8 atoms, 252 k-points, spin-polarised): from 12 s (bands at 255 k-points) to 21 s (bands at 44 k-points) on 16 vCPUs, summing to 78 s.", "BoltzTraP2, band interpolation and Boltzmann transport (8 atoms, 6 bands, 465 irreducible k-points): 6 s on 4 vCPUs (AMD EPYC).", "Together these used 21 vCPU-minutes."]}}